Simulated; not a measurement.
{"formula": "CaMgBi2", "space_group": "I4/mmm", "property": "electric field gradients and quadrupole couplings", "method": {"name": "r²SCAN+rVV10", "program": "dft", "known_error": "In our tests on 74 crystals, 83 quadrupole couplings of various elements lay typically 10% from the measured ones, and within 25% four times in five, though small ones can be far off."}, "notes": ["The gradients are for atoms at rest. Vzz is the tensor's principal value of largest size. A coupling is the size of eQVzz/h, for the isotope's tabulated quadrupole moment Q (Stone, IAEA, INDC(NDS)-0833, 2021, and for Bi arXiv:2503.19488). A site's number counts its element's sites in the structure's order. The gradients are calculated with harder PAW data than usual, which can change the gradients at elements other than Bi by about a tenth.", "Spin–orbit coupling is left out, which can move the gradients at and beside Bi. In our tests it moved some heavy elements' by next to nothing, and Bi's in Bi₂Se₃ by over half."], "caution": "Some of these results are doubtful; see the notes after them.", "structure": {"cell": {"a": 4.533, "c": 22.905}, "sites": [["Ca", "4e", 0, 0, 0.1098], ["Mg", "4d", 0, 0.5, 0.25], ["Bi", "4c", 0, 0.5, 0], ["Bi", "4e", 0, 0, 0.3337]], "relaxed_in": "r²SCAN+rVV10", "starting_structure": "a calculated one from the Alexandria database"}, "values": {"sites": {"Ca": {"Vzz_1e21_V_per_m2": 0.25, "asymmetry": 0.0, "isotope": "43Ca", "quadrupole_coupling_size_MHz": 0.245, "highest_NQR_line_MHz": 0.052}, "Mg": {"Vzz_1e21_V_per_m2": 0.11, "asymmetry": 0.0, "isotope": "25Mg", "quadrupole_coupling_size_MHz": 0.514, "highest_NQR_line_MHz": 0.154}, "Bi1": {"Vzz_1e21_V_per_m2": -99.9, "asymmetry": 0.33, "Vzz_axis": "along c", "isotope": "209Bi", "quadrupole_coupling_size_MHz": 1019, "highest_NQR_line_MHz": 168}, "Bi2": {"Vzz_1e21_V_per_m2": 15.7, "asymmetry": 0.0, "Vzz_axis": "along c", "isotope": "209Bi", "quadrupole_coupling_size_MHz": 160, "highest_NQR_line_MHz": 26.7}}}, "ground_state": {"method": "r²SCAN+rVV10", "program": "dft", "energy_above_hull_meV_per_atom": 37, "magnetic_order": "none"}, "notes_on_the_results": {"notes": ["By Löwdin's projections, Bi1's p orbital along the axis of Vzz holds 1.52 electrons, and the two across it 0.99 each on average; Bi2's p orbital along the axis of Vzz holds 1.47 electrons, and the two across it 1.52 each on average. These counts move charge from anions to cations, so they compare only between sites with like neighbours, and to about 0.03 electron. In our tests such counts followed large changes of a gradient, but not always those of about 10%.", "At Ca and Mg, a coarser mesh of k-points may change the gradient by up to a quarter, or by 0.04 × 10²¹ V/m² where it is small."]}, "run_times": {"this_property": ["r²SCAN+rVV10 single point with electric field gradients, 2 runs (8 atoms, 800 eV cutoff): 16 s (800 k-points) and 24 s (1,944 k-points) on 16 vCPUs (AMD EPYC).", "r²SCAN+rVV10 single point (8 atoms, 512 k-points): 60 s on 4 vCPUs (Intel Xeon).", "Together these used 15 vCPU-minutes."]}}